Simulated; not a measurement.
{"formula": "C10H16N4Se3", "space_group": "P2_1", "property": "spin–orbit splittings at the band edges", "method": {"name": "r²SCAN with spin–orbit coupling", "program": "dft", "known_error": "In our tests on 11 semiconductors with no atom heavier than tellurium, r²SCAN's split-off energies were typically 5% under the measured ones (in Carrier and Wei, arXiv:cond-mat/0403409), while its gaps are usually too narrow, and its spin splittings have had only one test against measurement (Sakano et al., arXiv:1205.3005)."}, "notes": ["The bands, and so the gap, were made self-consistent with spin–orbit coupling, with no atom moved.", "Coordinates of k are in the reciprocal axes of the conventional cell.", "The remaining notes are on the crystal's structure and ground state.", "In a crystal of molecules, the gap in r²SCAN+rVV10 was typically 35 to 45% narrower than by G₀W₀ in our tests."], "structure": {"cell": {"a": 5.15, "b": 10.486, "c": 12.758, "beta": 100.01}, "sites": [["C", "2a", 0.0009, 0, 0.1088], ["C", "2a", 0.0719, 0.7803, 0.6324], ["C", "2a", 0.0761, 0.9992, 0.749], ["C", "2a", 0.1405, 0.9038, 0.582], ["C", "2a", 0.1515, 0.3002, 0.3061], ["C", "2a", 0.1793, 0.5614, 0.9844], ["C", "2a", 0.1958, 0.4196, 0.1372], ["C", "2a", 0.3639, 0.1083, 0.6573], ["C", "2a", 0.3669, 0.4101, 0.6818], ["C", "2a", 0.4907, 0.8057, 0.2479], ["H", "2a", 0.0198, 0.3965, 0.8947], ["H", "2a", 0.0235, 0.438, 0.4775], ["H", "2a", 0.0081, 0.7105, 0.5698], ["H", "2a", 0.0512, 0.5338, 0.8167], ["H", "2a", 0.1599, 0.6653, 0.9797], ["H", "2a", 0.1852, 0.2174, 0.2587], ["H", "2a", 0.1588, 0.4138, 0.689], ["H", "2a", 0.2059, 0.0255, 0.1079], ["H", "2a", 0.2451, 0.7434, 0.6857], ["H", "2a", 0.292, 0.7922, 0.2654], ["H", "2a", 0.3132, 0.8949, 0.5439], ["H", "2a", 0.3349, 0.3218, 0.3602], ["H", "2a", 0.3816, 0.393, 0.5988], ["H", "2a", 0.3854, 0.5363, 0.9842], ["H", "2a", 0.4733, 0.8305, 0.1636], ["H", "2a", 0.4564, 0.5028, 0.7046], ["N", "2a", 0.089, 0.4074, 0.2318], ["N", "2a", 0.1116, 0.523, 0.0853], ["N", "2a", 0.1977, 1.0022, 0.6648], ["N", "2a", 0.3699, 0.1851, 0.7381], ["Se", "2a", 0.1465, 0.1294, 0.8475], ["Se", "2a", 0.4248, 0.3001, 0.0986], ["Se", "2a", 0.4553, 0.6255, 0.4546]], "relaxed_in": "r²SCAN+rVV10", "starting_structure": "a measured one from the Crystallography Open Database"}, "values": {"r²SCAN_gap_without_the_coupling_eV": 2.45, "r²SCAN_gap_with_the_coupling_eV": 2.41, "valence_top_at": "near k = (0, 0, 0.33)", "conduction_bottom_at": "zone-boundary point k = (0.5, 0, −0.5)", "valence_spin_splitting_meV": 11, "valence_spin_splitting_coefficient_α_eV_Å": 0.14, "conduction_spin_splitting_meV": 0, "conduction_spin_splitting_coefficient_α_eV_Å": "under 0.05"}, "ground_state": {"method": "r²SCAN+rVV10", "program": "dft", "energy_above_hull_meV_per_atom": 181, "magnetic_order": "none"}, "notes_on_the_results": {"notes": ["Without the coupling, neither edge is a threefold level that lies clear of the other bands, so no split-off energy is given.", "Spins at the valence edge: the band's two branches lie 11 meV apart. The edge lies 0.083 Å⁻¹ from the zone-boundary point k = (0, 0, 0.5), where time reversal makes them meet, and 3.9 meV higher than the band there. Near that point they part by 2αk, with a linear coefficient α of 0.14 eV Å roughly along [3 0 −1] and next to nothing across it. The edge's offset is partly in a direction with less splitting, and parts the levels only as 0.044 Å⁻¹ would at the largest α. The spins keep mostly to one axis, roughly along [3 0 −1]. Their component along it makes up 95% of their squared length, with each direction of k weighted by its splitting squared. Rashba's pattern makes up 0% of the spins' squared length, with the same weights.", "Spins at the conduction edge: the band's two branches lie within 1 meV of each other. Near the zone-boundary point k = (0.5, 0, −0.5) they have no splitting that is linear in k, or one with a coefficient under 0.05 eV Å. The fit gives about 0.011, which is too small to be resolved here.", "The remaining notes are on the crystal's structure and ground state.", "Its volume ends 5% smaller than in the measured structure from which it began. The calculation leaves out thermal and zero-point expansion."]}, "run_times": {"this_property": ["r²SCAN single point, 2 runs (66 atoms): 28 s (16 k-points) and 35 s (72 k-points) on 16 vCPUs (Intel Xeon).", "r²SCAN single point with band energies, 3 runs (66 atoms, 16 k-points): from 17 s (bands at 10 k-points) to 31 s (bands at 22 k-points) on 16 vCPUs, summing to 72 s.", "r²SCAN+SOC single point with band energies (66 atoms, 16 k-points, with a search for the band edges over many further k-points): 4.4 min on 16 vCPUs (Intel Xeon).", "Together these used 1.8 vCPU-hours."]}}